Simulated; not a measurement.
{"formula": "Fr2AmB2O7", "space_group": "C2/c", "property": "Bader charges", "method": {"name": "r²SCAN, with Bader's analysis of the density", "program": "our DFT code", "known_error": "In our tests on over 100 crystals, our DFT code's and VASP's mean charges of an element differed by 0.01 e in the median, and by about 0.3 e at most, in perchlorates, where our DFT code's match a calculation with all the electrons."}, "notes": ["Sites are numbered by element in the order of the structure's list, and are given only where an element's atoms differ by 0.05 e or more.", "A Bader charge is not an oxidation state: in a salt it's usually smaller, and in an alloy it also counts how the atoms share the space.", "Our own script averages the atoms' charges, and gives any maximum of the density on a bond between two like atoms of a non-metal or metalloid to those atoms.", "The values leave out spin–orbit coupling.", "The remaining notes are on the crystal's structure and ground state.", "Nearly all the compounds of Am and Fr from which the hull is built are copies of like elements' compounds, so a missing competing phase is likelier than usual.", "A partly filled 5f shell has several states in r²SCAN, and a calculation can end in one that is up to 0.1 eV per atom above the lowest, with another gap and another ranking of the magnetic orders. In our tests against measurement, r²SCAN bound trivalent americium too weakly, by about 0.8 eV for each Am atom, and tetravalent by 0.4. So it can make americium divalent where it really isn't.", "The ground state's moments on americium are the spins alone, without the orbital moments that spin–orbit coupling brings. In trivalent americium, the usual kind, the orbital moment cancels the spin, so americium may really have no moment.", "r²SCAN puts the filled 5f levels of americium too high and the empty ones too low, so the real gap may be much wider than r²SCAN's, as it was by 1.5 to 2 eV in our tests of three dioxides.", "r²SCAN can choose the wrong magnetic order, or give one to a crystal that really has none."], "caution": "The crystal's structure or ground state is in some doubt; see the notes after the results.", "values": {"mean_charges_e": {"Fr": 0.91, "Am": 2.64, "B": 2.41, "O": -1.33}, "charges_of_unlike_sites_e": {"O1": -1.65, "O2": -1.49, "O3": -1.48, "O4": -0.85}, "mean_basin_volumes_Å3": {"Fr": 39.7, "Am": 14.2, "B": 1.8, "O": 16.9}}, "structure": {"cell": {"a": 13.357, "b": 5.37, "c": 13.513, "beta": 117.33}, "sites": [["Fr", "8f", 0.0995, 0.2188, 0.6504], ["Am", "4c", 0.25, 0.25, 0], ["B", "8f", 0.0889, 0.2619, 0.352], ["O", "4e", 0, 0.1814, 0.25], ["O", "8f", 0.1213, 0.5036, 0.3663], ["O", "8f", 0.1342, 0.0785, 0.4296], ["O", "8f", 0.1871, 0.3018, 0.09]], "relaxed_in": "r²SCAN", "starting_structure": "a guess, made by putting other elements into another crystal's structure, with its cell estimated from like compounds, by learned potentials and a fit to DFT's volumes"}, "ground_state": {"method": "r²SCAN", "program": "our DFT code", "energy_above_hull_meV_per_atom": 0, "magnetic_order": "ferromagnetic", "kind_of_order_is_decided_in_this_method": false}, "notes_on_the_results": {"notes": ["The remaining notes are on the crystal's structure and ground state.", "The magnetic order is undecided, since the lowest states are too close to rank with confidence."]}, "run_times": {"this_property": ["Our DFT code, r²SCAN single point with Bader charges (24 atoms, 120 k-points, spin-polarised): 98 s on 16 vCPUs (Intel Xeon)."]}}